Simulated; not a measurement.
{"formula": "In3GaF6", "space_group": "Fm-3m", "property": "orbital make-up of the electronic states", "method": {"name": "r²SCAN, with Löwdin's projections of the states", "program": "our DFT code", "known_error": "In our tests on 61 crystals, our DFT code and VASP agreed within 0.05 eV on a centre and 1 point on a share nine times in ten, but another choice of orbitals often changes a share by 10 to 60% of itself, and typically moves a centre by 0.1 eV, or by 0.3 for an early metal's d and 0.7 for a metal's p."}, "notes": ["Our DFT code projects the states on free atoms' orbitals, made orthogonal by Löwdin's method, and our own script averages over energy, so counts and shares are approximate.", "A shell's centre is the mean energy of the middle 80% of its filled states, over all its element's atoms, and its marks are the means around their 10% and 90% points. Its count includes its share of the bonds, so a formally empty shell has one too.", "What a shell has below the lowest energy that is counted, as in the 2s bands of N, O and F, is left out, so its count can be short.", "Energies are from the valence-band top, and states are counted down to −12 eV, or −17 for In 5s and Ga 4s. A shell may have gaps between its marks, so its centre is a mean and needn't be a level. Weight in a distant band can pull a mark far out, and the centre too.", "The shares of the highest filled and the lowest empty state are means over any states that are degenerate with them. Those within 0.3 eV can differ, since a flatter band nearby can outweigh that state.", "The rest of the states lies in shells that aren't named, such as most elements' outer s, or in no orbital, as between the atoms.", "These states are calculated without spin–orbit coupling, which would split In 5p.", "The remaining notes are on the crystal's structure and ground state.", "The gap of a halide in r²SCAN is typically 25 to 35% too narrow, by our tests."], "values": {"filled_shells": {"In 5s": {"electrons_per_atom": 1.8, "centre_eV": -2.22, "lower_mark_eV": -5.5, "upper_mark_eV": -0.1}, "In 5p": {"electrons_per_atom": 0.5, "centre_eV": -4.36, "lower_mark_eV": -5.9, "upper_mark_eV": -0.9}, "Ga 4s": {"electrons_per_atom": 0.4, "centre_eV": -7.74, "lower_mark_eV": -8.0, "upper_mark_eV": -6.1}, "Ga 4p": {"electrons_per_atom": 0.6, "centre_eV": -5.74, "lower_mark_eV": -6.3, "upper_mark_eV": -3.5}, "F 2p": {"electrons_per_atom": 5.6, "centre_eV": -4.4, "lower_mark_eV": -6.2, "upper_mark_eV": -3.2}}, "shares_within_0.3_eV_of_the_valence_band_top_percent": {"In 5s": 65, "F 2p": 21, "In 5p": 8, "Ga 4p": 1, "Ga 4s": 1, "the rest": 4}, "shares_within_0.3_eV_of_the_conduction_band_bottom_percent": {"In 5p": 80, "F 2p": 7, "In 5s": 3, "Ga 4s": 1, "the rest": 9}, "shares_of_the_highest_filled_state_percent": {"In 5s": 53, "F 2p": 30, "In 5p": 11, "Ga 4p": 1, "the rest": 4}, "shares_of_the_lowest_empty_state_percent": {"In 5p": 82, "F 2p": 7, "Ga 4s": 1, "the rest": 10}}, "structure": {"cell": {"a": 8.901}, "sites": [["In", "4a", 0, 0, 0], ["In", "8c", 0.25, 0.25, 0.25], ["Ga", "4b", 0.5, 0.5, 0.5], ["F", "24e", 0.287, 0, 0]], "relaxed_in": "r²SCAN", "starting_structure": "a calculated one from the Open Quantum Materials Database"}, "ground_state": {"method": "r²SCAN", "program": "our DFT code", "energy_above_hull_meV_per_atom": 102, "magnetic_order": "none"}, "run_times": {"this_property": ["Our DFT code, r²SCAN single point with density of states (10 atoms, 5×5×5 k-mesh, 11×11×11 k-mesh for the density of states): 7 s on 16 vCPUs (AMD EPYC)."]}}